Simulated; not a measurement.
{"title": "SiH₂I₂(g) → SiH₂I* + I*, at the two atoms of one dimer (bare Ge and bare Ge) on otherwise H-covered Ge(001)-2×1", "sort": "dissociative adsorption", "process": "epitaxy on Ge from the vapour, or its doping, pretreatment or contamination", "equation": "SiH₂I₂(g) → SiH₂I* + I*", "surface": "H-covered Ge(001)-2×1: rows of dimers, eight to a cell. Each dangling bond bears H, except at the reacting site. The site is the two atoms of one dimer (Ge and Ge), which are bare. What it costs to uncover a site isn't counted. In the equation, * marks a group on the surface.", "molecules": ["diiodosilane"], "series": [{"series": "dissociative adsorption, as the reaction changes (crystal: Ge; face: (001)-2×1; cover of the other sites: H; at the two atoms of one dimer (bare Ge and bare Ge))", "what_changes": "the reaction", "here": "SiH₂I₂(g) → SiH₂I* + I*"}, {"series": "dissociative adsorption, as the crystal changes (reaction: SiH₂I₂(g) → SiH₂I* + I*; face: (001)-2×1; cover of the other sites: H; site: the two atoms of one dimer)", "what_changes": "the crystal", "here": "Ge, at the two atoms of one dimer (bare Ge and bare Ge)"}, {"series": "dissociative adsorption, as the face changes (reaction: SiH₂I₂(g) → SiH₂I* + I*; crystal: Ge; cover of the other sites: H)", "what_changes": "the face", "here": "(001)-2×1, at the two atoms of one dimer (bare Ge and bare Ge)"}], "method": {"slab": "The slab has 7 atomic layers, and was built at the bulk's r²SCAN+rVV10 lattice constants. Its lowest two layers are held, as is the underside's ending of H. The top's reconstruction and cover were chosen, and weren't tested against others. For this record DFT relaxed all but the 64 held atoms of the slab's 158 (Ge₁₁₂H₄₆), in a periodic cell of 16.00 by 16.00 Å at 90° (2.56 nm²) that is 27.5 Å high.", "dft": "Plane-wave PAW DFT in our DFT code, with a cutoff of 510 eV (around which the plane waves fade out), the single k-point (0.25, 0.25), Gaussian smearing of 0.02 eV and a dipole correction. Each gas is one molecule in a box, at the same cutoff. Structures were converged on r²SCAN+rVV10's own forces, to 0.03 eV/Å unless a doubt says otherwise, by our optimiser, in which a learned potential only chooses the next point. Each energy is then a single point with a search for lower electronic states, magnetic ones included. The values in HSE06-D3(BJ), rev-vdW-DF2 and RPBE are such single points on r²SCAN+rVV10's structures, and not those methods' own minima or saddles. RPBE has no dispersion term, so can put a state that dispersion binds, as it does a large adsorbed molecule, far too high.", "search": "Paths were searched with the potential PET-MAD (PET-MAD-S 1.6, learned from r²SCAN without spin), with D3(BJ) added. From 2 choices of reacting atoms it relaxed 112 poses with the bonds half made, tried to climb from 18 of them to saddles, and drove the bonds from 10 other starts, and found 9 paths, repeats included. 2 of the lowest paths were then tried in DFT. The record gives one that runs downhill from the gas if there is one, and otherwise the lowest, preferring those without side reactions. Each saddle has a negative curvature in DFT, and was followed down on both sides. A lower path, or another reaction altogether, may exist. Any barrier between the gas and the path's start wasn't searched for in DFT.", "clusters": "A value “on a cluster” is the slab's in HSE06-D3(BJ), plus the named method's less HSE06-D3(BJ)'s on H14Ge9I2Si, which is cut from each structure around the reacting atoms, with H on its 12 cut bonds. A gas is its own cluster. Those runs are our DFT code's, all-electron and scalar-relativistic, with the functionals in x2c-TZVPPall with added diffuse functions, and with no counterpoise correction. Whatever the cluster leaves out, such as most of a molecule's binding by dispersion, stays the hybrid's. As a test of the cut, the change from r²SCAN+rVV10 to HSE06-D3(BJ) in the barrier differs by 0.08 eV between cluster and slab, or 62% of that value.", "zero_point_terms": "They are harmonic, from the vibrations of 11 atoms at and around the reacting bonds, with all the others held. Each is for r²SCAN+rVV10's own states, and needn't suit a method whose value is between others.", "warnings": "The optimiser's points go through the program's interface for dynamics, which can warn of a trajectory's energy whenever the search jumps to an unrelated structure. A real change of electronic state at a given structure shows against its single point, and is then listed as a doubt."}, "known_errors": ["This sort of step missed our check against measurements. Against 3 measured activation energies of hydrides' and HCl's sticking on Si(001) and Ge(001), with zero-point terms added and the lowest of our mechanisms for each, r²SCAN+rVV10 was off by 0.33 eV on average (98% of their mean size), and too low in each. On the same structures the error was 0.26 eV (77%) in HSE06-D3(BJ), 0.21 eV (62%) in rev-vdW-DF2, 0.19 eV (57%) in RPBE. An apparent activation energy of sticking is only a rough measure of the saddle's energy from the gas.", "In 94 random steps of this kind, a second search with two to four times the tries found a path more than 0.1 eV lower, or one with no barrier, in 6, where barriers averaged 1.0 eV. Six slower ones hadn't ended, and neither search can find a mechanism that wasn't among its routes.", "On our structures, mostly of non-metals, VASP's single points repeated 133 of r²SCAN+rVV10's barriers to 0.008 eV on average (1% of their mean size), and 159 reaction energies to 0.012 eV (1%). A finer k-mesh moved such values by under 0.01 eV on average (under 1%), and by 0.17 eV at most.", "Energies are electronic ones, extrapolated to no smearing, with no zero-point, thermal or entropy terms and no spin–orbit coupling. They hold for this slab and coverage, and the slab's size wasn't varied for this case."], "reacting_bonds": {"site_and_mechanism": "SiH₂I goes to a surface Ge atom and I to the other", "bonds_to_form": ["Si159–Ge12", "I160–Ge11"], "bonds_to_break": ["Si159–I160"]}, "outcome": "One saddle was found on the path.", "values": [{"quantity": "barrier", "definition": "The energy of the saddle less that of the adsorbed complex. The path itself starts 0.04 eV above the latter, and no barrier between those two was calculated. In RPBE, another of the path's saddles or minima gives a larger value, which is the one given.", "eV": {"r²SCAN+rVV10": 0.13, "HSE06-D3(BJ)": 0.19, "rev-vdW-DF2": 0.21, "RPBE": 0.18, "ωB97M-V on a cluster": 0.29}, "agreement": "The slab's 3 methods with dispersion span 0.08 eV, or 62% of r²SCAN+rVV10's value.", "zero_point_term_to_add_eV": {"r²SCAN+rVV10": -0.01}}, {"quantity": "saddle's energy from the gas", "definition": "The energy of the saddle less that of the reactants apart. It's negative where the saddle lies below the gas's level.", "eV": {"r²SCAN+rVV10": -0.53, "HSE06-D3(BJ)": -0.74, "rev-vdW-DF2": -0.4, "RPBE": 0.15, "ωB97M-V on a cluster": -0.54}, "agreement": "The slab's 3 methods with dispersion agree on the sign, and span 0.34 eV, or 64% of r²SCAN+rVV10's value. RPBE, without dispersion, has the opposite sign to r²SCAN+rVV10.", "zero_point_term_to_add_eV": {"r²SCAN+rVV10": 0.0}}, {"quantity": "reverse barrier", "definition": "The energy of the saddle less that of the path's end.", "eV": {"r²SCAN+rVV10": 1.63, "HSE06-D3(BJ)": 1.71, "rev-vdW-DF2": 1.41, "RPBE": 1.26, "ωB97M-V on a cluster": 1.79}, "agreement": "The slab's 3 methods with dispersion span 0.30 eV, or 18% of r²SCAN+rVV10's value.", "zero_point_term_to_add_eV": {"r²SCAN+rVV10": -0.02}}, {"quantity": "adsorption energy", "definition": "The energy of the adsorbed complex less that of the reactants apart. It's negative where the gas binds. In that state Ge11–I160 formed already, though none of the step's bonds has parted. Only places near the reacting sites were searched.", "eV": {"r²SCAN+rVV10": -0.66, "HSE06-D3(BJ)": -0.92, "rev-vdW-DF2": -0.61, "RPBE": 0.2, "ωB97M-V on a cluster": -0.84}, "agreement": "The slab's 3 methods with dispersion agree on the sign, and span 0.31 eV, or 47% of r²SCAN+rVV10's value. RPBE, without dispersion, has the opposite sign to r²SCAN+rVV10.", "zero_point_term_to_add_eV": {"r²SCAN+rVV10": 0.01}}, {"quantity": "reaction energy", "definition": "The energy of the path's end less that of the reactants apart. It's negative where the step releases energy. The product is the minimum in which this path ends, and may not be the lowest.", "eV": {"r²SCAN+rVV10": -2.16, "HSE06-D3(BJ)": -2.45, "rev-vdW-DF2": -1.81, "RPBE": -1.11, "ωB97M-V on a cluster": -2.34}, "agreement": "The slab's 3 methods with dispersion agree on the sign, and span 0.64 eV, or 30% of r²SCAN+rVV10's value. RPBE, without dispersion, has the same sign as r²SCAN+rVV10.", "zero_point_term_to_add_eV": {"r²SCAN+rVV10": 0.01}}], "rate_constants": {"about": "log₁₀ of rates in s⁻¹ over one saddle at one site, by harmonic transition-state theory. Each takes its method's energies, and r²SCAN+rVV10's quantum vibrations of the atoms that the zero-point terms cover, with those under 50 cm⁻¹ raised to that. The spread is that of the methods with dispersion. It isn't the whole error, since tunnelling, other paths, anharmonic motion and the other atoms' entropy are left out. None is given where a barrier is too low for the theory, or from a molecule that the method binds by under 3kT. They haven't been checked against measurements, and aren't rates of growth or etching.", "tables": [{"of": "From the gas over the saddle. It's for a free site and an ideal gas at 1 Torr, and holds while adsorbed molecules mostly desorb again. None is given where they would mostly fill the site.", "rates": [{"celsius": 300, "log10_per_second": {"r²SCAN+rVV10": 4.0, "HSE06-D3(BJ)": null, "rev-vdW-DF2": 2.8, "RPBE": -2.0, "ωB97M-V on a cluster": 4.1}}, {"celsius": 400, "log10_per_second": {"r²SCAN+rVV10": 3.4, "HSE06-D3(BJ)": null, "rev-vdW-DF2": 2.4, "RPBE": -1.6, "ωB97M-V on a cluster": 3.5}}, {"celsius": 500, "log10_per_second": {"r²SCAN+rVV10": 3.0, "HSE06-D3(BJ)": null, "rev-vdW-DF2": 2.2, "RPBE": -1.4, "ωB97M-V on a cluster": 3.1}}]}, {"of": "From the adsorbed complex over the saddle. The molecule can desorb instead, so this doesn't rank gases by how readily they react. In RPBE another saddle or minimum gives a larger rise, so there the step is probably slower.", "rates": [{"celsius": 300, "log10_per_second": {"r²SCAN+rVV10": 10.9, "HSE06-D3(BJ)": 10.5, "rev-vdW-DF2": 10.3, "RPBE": null, "ωB97M-V on a cluster": 9.5}, "spread_in_decades": 1.4}, {"celsius": 400, "log10_per_second": {"r²SCAN+rVV10": 11.1, "HSE06-D3(BJ)": 10.7, "rev-vdW-DF2": 10.5, "RPBE": null, "ωB97M-V on a cluster": 9.9}, "spread_in_decades": 1.2}, {"celsius": 500, "log10_per_second": {"r²SCAN+rVV10": 11.2, "HSE06-D3(BJ)": 10.9, "rev-vdW-DF2": 10.7, "RPBE": null, "ωB97M-V on a cluster": 10.2}, "spread_in_decades": 1.0}]}, {"of": "Backwards from the path's end over the saddle.", "rates": [{"celsius": 300, "log10_per_second": {"r²SCAN+rVV10": -2.0, "HSE06-D3(BJ)": -2.7, "rev-vdW-DF2": -0.1, "RPBE": 1.3, "ωB97M-V on a cluster": -3.4}, "spread_in_decades": 3.3}, {"celsius": 400, "log10_per_second": {"r²SCAN+rVV10": 0.1, "HSE06-D3(BJ)": -0.4, "rev-vdW-DF2": 1.8, "RPBE": 2.9, "ωB97M-V on a cluster": -1.1}, "spread_in_decades": 2.9}, {"celsius": 500, "log10_per_second": {"r²SCAN+rVV10": 1.7, "HSE06-D3(BJ)": 1.2, "rev-vdW-DF2": 3.2, "RPBE": 4.2, "ωB97M-V on a cluster": 0.7}, "spread_in_decades": 2.5}]}]}, "states": {"about": "All of these are r²SCAN+rVV10's, unless a key names another method. An atom's number is its place in the cell, and a bonded neighbour is any atom within about 1.3 times the sum of the covalent radii, which at a saddle can be a mere contact. Energies count from the surface before the step, with any arriving gas far away. An imaginary wavenumber is from DFT's curvature along a direction that the optimiser's model gave, so its size is a lower limit. Stiff vibrations are the harmonic ones above 1300 cm⁻¹, of the atoms around the reacting bonds alone. Bader's charges are left out where their basins were doubtful, and on a slab with covalent bonds between like atoms, where their signs can mislead. Löwdin's are on another scale, and are too positive by the electrons that their orbitals miss, as their mean shows. A slab's gap and edges are those of the whole thin slab at its k-points, surface states and underside included, so they aren't the material's own. Those points omit Γ, so they can overstate even the slab's gap, and serve only to compare states. Where a molecule has no bound empty level, its LUMO is a state of its box. The dipole is the whole cell's, and is positive where its positive end is on top.", "in_order": [{"state": "the surface before the step", "is": "a minimum", "bonded_neighbours_Å": {"Ge11": "Ge23 2.43, Ge27 2.44, Ge12 2.50", "Ge12": "Ge11 2.50, Ge28 2.52, Ge24 2.52"}, "loewdin_charges_e": {"Ge11": 0.21, "Ge12": -0.1, "mean of all atoms": 0.03}, "gap_eV": {"r²SCAN+rVV10": 1.12, "HSE06-D3(BJ)": 1.5}, "band_edges_from_the_vacuum_eV": {"r²SCAN+rVV10": {"highest_filled": -5.08, "lowest_empty": -3.97}, "HSE06-D3(BJ)": {"highest_filled": -5.24, "lowest_empty": -3.74}}, "dipole_e_Å": 0.15}, {"state": "the arriving gas", "is": "a molecule of SiH₂I₂", "lengths_Å": {"Si159–I160": 2.44}, "stiff_vibrations_per_cm": [2246, 2263], "bonded_neighbours_Å": {"Si159": "H162 1.48, H163 1.48, I160 2.44, I161 2.44", "I160": "Si159 2.44"}, "loewdin_charges_e": {"Si159": 0.59, "I160": -0.1, "mean of all atoms": 0.06}, "homo_lumo_gap_eV": {"r²SCAN+rVV10": 4.9, "HSE06-D3(BJ)": 5.47}}, {"state": "the adsorbed complex", "is": "a minimum off the path, the lowest that was found with the gas whole, which may lie at another site", "energy_eV": -0.66, "lengths_Å": {"Si159–I160": 2.51, "I160–Ge11": 2.88, "Si159–H154": 2.42}, "stiff_vibrations_per_cm": [2229, 2267], "bonded_neighbours_Å": {"Ge11": "Ge27 2.47, Ge23 2.47, Ge12 2.55, I160 2.88", "H154": "Ge10 1.55", "Si159": "H163 1.47, H162 1.48, I161 2.43, I160 2.51", "I160": "Si159 2.51, Ge11 2.88"}, "loewdin_charges_e": {"Ge11": 0.12, "H154": -0.07, "Si159": 0.56, "I160": 0.12, "mean of all atoms": 0.03}, "gap_eV": {"r²SCAN+rVV10": 1.63, "HSE06-D3(BJ)": 2.01}, "dipole_e_Å": 0.42}, {"state": "the path's start", "is": "a minimum", "energy_eV": -0.62, "lengths_Å": {"Si159–Ge12": 3.65, "I160–Ge11": 2.94, "Si159–I160": 2.49}, "stiff_vibrations_per_cm": [2257, 2292], "bonded_neighbours_Å": {"Ge11": "Ge27 2.45, Ge23 2.45, Ge12 2.56, I160 2.94", "Ge12": "Ge28 2.52, Ge24 2.52, Ge11 2.56", "Si159": "H162 1.47, H163 1.47, I161 2.43, I160 2.49", "I160": "Si159 2.49, Ge11 2.94"}, "loewdin_charges_e": {"Ge11": 0.13, "Ge12": -0.17, "Si159": 0.58, "I160": 0.1, "mean of all atoms": 0.03}, "gap_eV": {"r²SCAN+rVV10": 1.59, "HSE06-D3(BJ)": 1.97}, "dipole_e_Å": 0.51}, {"state": "the saddle", "is": "a saddle", "energy_eV": -0.53, "lengths_Å": {"Si159–Ge12": 2.97, "I160–Ge11": 2.8, "Si159–I160": 2.55}, "angles_deg": {"I160–Si159–Ge12": 84, "Si159–I160–Ge11": 96}, "imaginary_wavenumber_per_cm": 48, "stiff_vibrations_per_cm": [2244, 2296], "bonded_neighbours_Å": {"Ge11": "Ge27 2.44, Ge23 2.44, Ge12 2.52, I160 2.80", "Ge12": "Ge28 2.49, Ge24 2.49, Ge11 2.52, Si159 2.97", "Si159": "H162 1.47, H163 1.47, I161 2.52, I160 2.55, Ge12 2.97", "I160": "Si159 2.55, Ge11 2.80"}, "loewdin_charges_e": {"Ge11": 0.11, "Ge12": -0.15, "Si159": 0.55, "I160": 0.16, "mean of all atoms": 0.03}, "gap_eV": {"r²SCAN+rVV10": 1.72, "HSE06-D3(BJ)": 2.11}, "dipole_e_Å": 0.01}, {"state": "the path's end", "is": "a minimum", "energy_eV": -2.16, "lengths_Å": {"Si159–Ge12": 2.37, "I160–Ge11": 2.56, "Si159–I160": 4.27}, "stiff_vibrations_per_cm": [2200, 2221], "bonded_neighbours_Å": {"Ge11": "Ge23 2.45, Ge27 2.45, Ge12 2.51, I160 2.56", "Ge12": "Si159 2.37, Ge24 2.46, Ge28 2.46, Ge11 2.51", "Si159": "H163 1.48, H162 1.48, Ge12 2.37, I161 2.45", "I160": "Ge11 2.56"}, "loewdin_charges_e": {"Ge11": 0.14, "Ge12": -0.04, "Si159": 0.46, "I160": -0.14, "mean of all atoms": 0.03}, "gap_eV": {"r²SCAN+rVV10": 1.77, "HSE06-D3(BJ)": 2.16}, "dipole_e_Å": -0.09}]}, "structures": {"about": "Positions in Å of the reacting groups and the atoms that hold them, with the vacuum along +z. The slab is periodic in its plane, so two bonded atoms may be printed a cell apart. The minima and saddles are r²SCAN+rVV10's.", "the path's start": "Ge11 9.01 8.00 15.07; Ge12 11.48 8.00 15.74; Ge23 8.11 5.96 14.04; Ge24 11.88 6.11 14.13; Ge27 8.11 10.04 14.04; Ge28 11.88 9.90 14.13; Si159 9.74 8.11 18.94; I160 7.61 7.99 17.65; I161 9.18 8.20 21.31; H162 10.48 6.87 18.65; H163 10.41 9.36 18.53", "the saddle": "Ge11 8.94 8.00 15.07; Ge12 11.39 8.00 15.62; Ge23 8.09 5.95 14.05; Ge24 11.89 6.08 14.12; Ge27 8.09 10.05 14.05; Ge28 11.89 9.92 14.12; Si159 10.86 8.04 18.55; I160 8.42 8.00 17.82; I161 10.38 8.09 21.02; H162 11.54 6.75 18.41; H163 11.51 9.35 18.36", "the path's end": "Ge11 8.75 8.00 15.26; Ge12 11.26 8.01 15.35; Ge23 8.11 5.97 14.06; Ge24 11.89 5.99 14.10; Ge27 8.11 10.03 14.05; Ge28 11.88 10.00 14.05; Si159 12.03 8.31 17.58; I160 7.76 8.05 17.63; I161 11.66 6.33 18.98; H162 13.48 8.59 17.57; H163 11.32 9.44 18.21"}, "run_times": ["relaxations with the learned potential PET-MAD and D3(BJ) (158 atoms): 27 s on 8 vCPUs (Intel Xeon).", "search for the step's paths with the learned potential PET-MAD and D3(BJ) (163 atoms): 3,042 s on 16 vCPUs (AMD EPYC).", "r²SCAN+rVV10 relaxation in our DFT code, with the learned potential PET-MAD choosing the steps, 4 runs (158 to 163 atoms): 108 to 337 s each on 16 vCPUs (AMD EPYC).", "r²SCAN+rVV10 single point in our DFT code, with a search for lower electronic states, 7 runs (158 to 163 atoms): 213 to 316 s each on 16 vCPUs (AMD EPYC).", "r²SCAN+rVV10 relaxation of a molecule in our DFT code, with the learned potential PET-MAD choosing the steps (5 atoms): 22 s on 8 vCPUs (AMD EPYC).", "r²SCAN+rVV10 single point of a molecule in our DFT code, with a search for lower electronic states (5 atoms): 25 s on 8 vCPUs (AMD EPYC).", "r²SCAN+rVV10 search for saddles and their ends in our DFT code, with the learned potential PET-MAD choosing the steps (163 atoms): 1,780 s on 16 vCPUs (AMD EPYC).", "rev-vdW-DF2 single point of a molecule in our DFT code, with a search for lower electronic states (5 atoms): 13 s on 8 vCPUs (AMD EPYC).", "RPBE single point of a molecule in our DFT code, with a search for lower electronic states (5 atoms): 8 s on 8 vCPUs (AMD EPYC).", "HSE06-D3(BJ) single point of a molecule in our DFT code, with a search for lower electronic states (5 atoms): 17 s on 8 vCPUs (AMD EPYC).", "rev-vdW-DF2 single point in our DFT code, with a search for lower electronic states (158 atoms): 143 s on 16 vCPUs (AMD EPYC).", "RPBE single point in our DFT code, with a search for lower electronic states (158 atoms): 138 s on 16 vCPUs (AMD EPYC).", "HSE06-D3(BJ) single point in our DFT code, with a search for lower electronic states (158 atoms): 40 s on one H200.", "rev-vdW-DF2 single points on 4 structures in our DFT code, with a search for lower electronic states (163 atoms): 727 s on 16 vCPUs (AMD EPYC).", "RPBE single points on 4 structures in our DFT code, with a search for lower electronic states (163 atoms): 703 s on 16 vCPUs (AMD EPYC).", "HSE06-D3(BJ) single points on 4 structures in our DFT code, with a search for lower electronic states (163 atoms): 172 s on one H100.", "r²SCAN+rVV10 force constants by finite differences in our DFT code, 5 runs (158 to 163 atoms): 803 to 3,502 s each on 16 vCPUs (AMD EPYC, Intel Xeon).", "r²SCAN+rVV10 force constants by finite differences in our DFT code (5 atoms): 101 s on 8 vCPUs (AMD EPYC).", "single points of a molecule or a capped cluster in HSE06-D3(BJ), ωB97M-V, r²SCAN+rVV10, in a triple-zeta basis, in our DFT code, 2 runs (5 to 21 atoms): 6 to 26 s each on 8 vCPUs (AMD EPYC).", "single points of a molecule or a capped cluster in HSE06-D3(BJ), ωB97M-V, r²SCAN+rVV10, in a triple-zeta basis, in our DFT code, 4 runs (26 atoms): 20 to 34 s each on 16 vCPUs (AMD EPYC)."]}